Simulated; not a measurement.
{"formula": "TiGeO4", "space_group": "Cmmm", "property": "point defect", "of": {"defect": "N on O's site", "site": ["O", "4h", 0.2002, 0, 0.5]}, "method": {"name": "HSE06 supercell at one k-point, with the atoms held where r²SCAN left them after a search in PBEsol, and corrected for its size", "program": "VASP 6.6.1, with our DFT code for the band gap and the permittivities, and pydefect 0.10.1 for the correction", "known_error": "Only two deep acceptors' levels were checked, which were 0.06 and 0.13 eV deeper than measured."}, "notes": ["Charges from +1 to −1 were calculated, in a supercell of 78 atoms whose images lie 9.5 Å apart. There, at one mean-value k-point, away from Γ, VASP relaxed nine defect structures with PBEsol, and then, with r²SCAN, the best at each charge that the defect held. A relaxation stops, often at its first step in the second functional, once it is predicted to gain under 4 meV more in the first or 8 meV in the second, and that gain is counted. One that runs out of steps may have up to 50 meV left. The size correction (after Kumagai and Oba) uses a static permittivity of 23 to 109 by axis. Of two sites it is on the one that is lowest at a charge of −1, by 0.05 eV in PBEsol. Its other charges were started only there, and on another site its levels may differ.", "Only the nearest neighbours are listed, so longer bonds may be left out.", "In such a compound of Ti, HSE06's gap may be too wide as well as too narrow, and the levels' depths err with it.", "The remaining notes are on the crystal's structure and ground state.", "The gap in r²SCAN is typically 20 to 30% too narrow, by our tests."], "caution": "Some of these results are doubtful; see the notes after them.", "structure": {"cell": {"a": 6.384, "b": 6.42, "c": 2.894}, "sites": [["Ti", "2a", 0, 0, 0], ["Ge", "2c", 0.5, 0, 0.5], ["O", "4h", 0.2002, 0, 0.5], ["O", "4i", 0, 0.3098, 0]], "relaxed_in": "r²SCAN", "starting_structure": "a calculated one, made by putting other elements into a structure from the Materials Project or the Crystallography Open Database and relaxing it with the learned potential PET-OMat"}, "values": {"host_band_gap_eV": 2.9, "stable_charges": [0, -1], "transition_levels": [{"charges": "0/-1", "above_valence_band_eV": 1.35, "below_conduction_band_eV": 1.55}]}, "ground_state": {"method": "r²SCAN", "program": "our DFT code", "energy_above_hull_meV_per_atom": 15, "magnetic_order": "none"}, "notes_on_the_results": {"notes": ["VASP then ran HSE06 on four of the defect's structures and on the perfect cell, with the atoms held. Those are the states that were stable in r²SCAN or might become so, and the hybrid hasn't tested any other charge. The valence-band top is the perfect cell's highest level, moved by r²SCAN's step from its k-point to the true top, and the gap of 2.9 eV is HSE06's by our DFT code.", "As the Fermi level rises through the gap, the defect's charge goes from 0 to −1. (0/−1) lies 1.35 eV above the valence-band top and 1.55 eV below the conduction-band bottom. No positive state was found to be stable in the gap (though the crossing (+1/0) lies only 0.30 eV inside the valence band).", "Counting from the valence-band top, the study from r²SCAN's energies, in the same gap, has (+1/0) at 0.32 eV; (0/−1) at 1.40 eV.", "At a charge of −1, it has 2 Ti at 1.86 Å and 1 Ge at 1.89 Å, where O had 1 Ge at 1.91 Å and 2 Ti at 1.93 Å. At a charge of 0, with one unpaired electron and 72% of the atoms' spin on one N, it has 1 Ge at 1.92 Å and 2 Ti at 2.00 Å, where O had 1 Ge at 1.91 Å and 2 Ti at 1.93 Å.", "At a charge of +1, HSE06 leaves a force of 1.4 eV/Å, net of any in the perfect cell, on an atom of a localised state that misses being stable by 0.30 eV, so that state might gain up to some tenths of an eV by relaxing."]}, "run_times": {"this_property": ["Our DFT code, r²SCAN single point (6 atoms, 144 k-points): 5 s on 4 vCPUs (Intel Xeon 6975P-C).", "Our DFT code, HSE06 single point with band energies (6 atoms, 200 k-points, bands at 1 k-point): 20 s on 16 vCPUs (Intel Xeon).", "Our DFT code, r²SCAN single point with band energies (6 atoms, 432 k-points, bands at 4 k-points): 5 s on 4 vCPUs (AMD EPYC 9R45).", "Our DFT code, r²SCAN DFPT Γ-point phonons, permittivity and Born charges with their ground state (6 atoms, 252 k-points, further k-points of its own for the field's response): 43 s on 4 vCPUs (Intel Xeon 6975P-C).", "Our DFT code, r²SCAN DFPT Γ-point phonons with their ground state (6 atoms, 1,000 k-points): 91 s on 4 vCPUs (Intel Xeon Platinum 8488C).", "pydefect, finite-size charge corrections, 18 runs: 2 to 4 s each on 4 vCPUs, summing to 50 s.", "Its runs, timed or not, include those on the perfect crystal, and the semilocal search for the defect's structures."]}}